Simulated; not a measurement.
{"formula": "Ca3Pd8Ag", "space_group": "R3m", "property": "orbital make-up of the electronic states", "method": {"name": "r²SCAN, with Löwdin's projections of the states", "program": "our DFT code", "known_error": "In our tests on 61 crystals, our DFT code and VASP agreed within 0.05 eV on a centre and 1 point on a share nine times in ten, but another choice of orbitals often changes a share by 10 to 60% of itself, and typically moves a centre by 0.1 eV, or by 0.3 for an early metal's d and 0.7 for a metal's p."}, "notes": ["Our DFT code projects the states on free atoms' orbitals, made orthogonal by Löwdin's method, and our own script averages over energy, so counts and shares are approximate.", "A shell's centre is the mean energy of the middle 80% of its filled states, over all its element's atoms, and its marks are the means around their 10% and 90% points. Its count includes its share of the bonds, so a formally empty shell has one too.", "Energies are from the Fermi level, and states are counted down to −12 eV. A shell may have gaps between its marks, so its centre is a mean and needn't be a level. Weight in a distant band can pull a mark far out, and the centre too.", "Densities of states are of both spins, and are converged to about 5%, except beside narrow peaks and in dips. Those at the Fermi level are averaged over about 0.1 eV, so beside a steep edge they take in its tail.", "The rest of the states lies in shells that aren't named, such as most elements' outer s, or in no orbital, as between the atoms. Most metals' empty p shells aren't projected on, so their neighbours' counts and shares take in part of that weight.", "The empty d shell of Ca is projected on for the shares, and not for the counts.", "The d shell of Ca is wide enough to take in part of the neighbours' states, so its weight at the Fermi level can be too high."], "values": {"filled_shells": {"Pd 4d": {"electrons_per_atom": 9.5, "centre_eV": -2.69, "lower_mark_eV": -4.4, "upper_mark_eV": -1.1}, "Ag 4d": {"electrons_per_atom": 9.9, "centre_eV": -4.36, "lower_mark_eV": -4.8, "upper_mark_eV": -2.8}}, "states_at_the_fermi_level_per_eV_per_atom": 0.54, "mean_states_per_eV_per_atom_in_ranges_from_the_fermi_level": {"−1.5 to 0 eV": 0.91, "−0.3 to 0 eV": 0.49, "0 to 0.3 eV": 0.54, "0 to 1.5 eV": 0.36}, "shares_at_the_fermi_level_percent": {"Pd 4d": 71, "Ca 3d": 7, "the rest": 21}, "states_at_the_fermi_level_per_eV_per_atom_of_its_element": {"Ca 3d": 0.16, "Pd 4d": 0.57, "Ag 4d": 0.019}}, "structure": {"cell": {"a": 5.366, "c": 26.297}, "sites": [["Ca", "3a", 0, 0, 0], ["Ca", "3a", 0, 0, 0.1293], ["Ca", "3a", 0, 0, 0.5131], ["Pd", "3a", 0, 0, 0.3175], ["Pd", "3a", 0, 0, 0.8176], ["Pd", "9b", 0.1669, 0.8331, 0.4005], ["Pd", "9b", 0.1669, 0.8331, 0.9014], ["Ag", "3a", 0, 0, 0.6343]], "relaxed_in": "r²SCAN", "starting_structure": "a calculated one from the Open Quantum Materials Database"}, "ground_state": {"method": "r²SCAN", "program": "our DFT code", "energy_above_hull_meV_per_atom": 0, "magnetic_order": "none"}, "notes_on_the_results": {"notes": ["Within 1.5 eV of the Fermi level the density of states, per eV and atom and averaged over about 0.1 eV, is highest (2.79) at the lower end of that range. Within 1.5 eV of the Fermi level it is lowest (0.26) at +0.65 eV."]}, "run_times": {"this_property": ["Our DFT code, r²SCAN single point with density of states, 2 runs (12 atoms, 8×8×8 k-mesh, 14×14×14 k-mesh for the density of states): 73 to 74 s each on 16 vCPUs (AMD EPYC).", "Of these, the runs added for the analysis of the shells (methods run: r²SCAN) used 19 vCPU-minutes.", "Of these, the runs added for the analysis of the Fermi level (methods run: r²SCAN) used 20 vCPU-minutes.", "A calculation may also rest on runs that weren't added for it."]}}